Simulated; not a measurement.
{"material": "amorphous Hf₈₅Si₁₀Ta₅ oxide", "family": "amorphous high-κ oxides", "design": {"base": "Hf", "second": "Ta", "second_percent": 5, "third": "Si", "third_percent": 10, "fourth": null, "fourth_percent": 0, "nitrogen": 0}, "nominal_atomic_percent": {"Hf": 28.1, "O": 66.94, "Si": 3.31, "Ta": 1.65}, "method": "One cell of this glass, which learned potentials quenched from the melt and DFT then relaxed. One cell's values scatter about the glass's. Springs kept the hot anions from pairing. So fast a quench leaves more disorder than a real glass has, and the composition may really crystallise or unmix. VASP then calculated the cells in r²SCAN+rVV10 at one k-point, without spin. A cell counts as relaxed if no force is over 0.15 eV/Å. A learned potential proposes how the ions follow a strain or a field, and directions in which it slides are pinned. That can leave one cell's modulus a fifth too high. The moduli are Voigt's averages, an upper bound. Neighbours are counted within 1.32 times the cation's usual distance to its three nearest anions, and their means are over the cations. The mean bond length averages each kind of bond's median. The formation energy is from the elements' crystals and molecules, whose runs had their own cutoff and k-meshes, with no correction. The electrons' responses are plain r²SCAN's. The spectrum is of independent electrons on a finer mesh, with the empty bands raised by HSE06's shift. Tauc's line is fitted where α is 30,000 to 200,000 per cm, and no gap is given where it ends well below the cells' lowest transitions. The index is at 633 nm, from ε∞ in a finite field, with that spectrum's dispersion.", "check_against_measurements": {"summary": "Against measurements on dense films and bulk glasses of oxides and oxynitrides, this method's mean error, and its root-mean-square error in a change, were: density 1% low and 5% (45 cases); Young's modulus 18% low and 21% (29 cases); index 1% high and 3% (34 cases); dielectric constant κ 3% low and 37% (76 cases); Tauc gap 13% low and 23% (31 cases, and 1 with no value). Over amorphous materials of all sorts, they were 1% high and 2% for 50 bond lengths, and 1% high and 13% for 53 coordination numbers. No formation energy or thermal conductivity was compared.", "properties": {"density": {"bar": "met", "least_change_taken_as_resolved": "12%"}, "Young's modulus": {"bar": "missed, with an error in a change of 21% (23% among films), against a bar of 11% and 64% for predicting no change", "least_change_taken_as_resolved": "26%"}, "refractive index": {"bar": "missed, with an error in a change of 4.1% among films, against a bar of 3.5% and 19% for predicting no change", "least_change_taken_as_resolved": "7%"}, "dielectric constant κ": {"bar": "missed, with an error in a change of 37% (45% among films), against a bar of 15% and 90% for predicting no change", "least_change_taken_as_resolved": "57%"}, "Tauc gap": {"bar": "missed, with an error in a change of 23%, against a bar of 9% and 39% for predicting no change", "least_change_taken_as_resolved": "26%"}, "mean bond length": {"bar": "missed, with an error in a change of 2.7% among films, against a bar of 2% and 22% for predicting no change", "least_change_taken_as_resolved": "4%"}, "mean coordination number": {"bar": "missed, with an error in a change of 13% (15% among films), against a bar of 10% and 69% for predicting no change", "least_change_taken_as_resolved": "17%"}}}, "atoms_in_the_cell": {"Hf": 28, "O": 67, "Si": 3, "Ta": 2}, "density_g_per_cm3": 8.662, "youngs_modulus_gpa": 143.128, "mean_coordination": 6.0, "mean_bond_length_angstrom": 2.063, "formation_energy_ev_per_atom": -3.607, "bulk_modulus_gpa": 118.911, "shear_modulus_gpa": 55.075, "failures": [], "structure_from_the_learned_potential": {"cubic_cell_side_angstrom": 10.792, "positions_angstrom": {"Hf": [[0.876, 7.181, 1.351], [3.456, 5.28, 10.676], [8.737, 6.567, 0.141], [10.707, 8.602, 8.646], [9.439, 7.744, 4.158], [8.085, 9.672, 7.06], [2.024, 10.572, 0.276], [1.273, 10.543, 3.746], [6.668, 1.009, 1.925], [6.272, 6.926, 8.771], [8.84, 5.664, 7.151], [9.628, 9.873, 1.249], [0.007, 4.877, 4.197], [3.834, 5.502, 3.418], [9.506, 1.286, 9.662], [7.055, 2.338, 7.034], [3.184, 8.024, 8.898], [5.846, 7.249, 5.303], [2.079, 7.792, 5.652], [9.601, 3.692, 1.345], [6.734, 3.281, 10.53], [4.417, 1.705, 4.642], [7.02, 3.793, 3.669], [6.285, 10.336, 9.924], [6.823, 8.412, 2.126], [8.952, 0.468, 4.346], [1.633, 5.035, 7.535], [4.815, 9.897, 7.149]], "O": [[2.018, 0.951, 2.049], [6.095, 2.653, 5.131], [4.11, 0.597, 6.169], [6.256, 9.193, 5.911], [4.412, 9.734, 9.219], [2.957, 9.384, 3.905], [2.065, 3.201, 6.726], [7.084, 8.786, 8.72], [3.737, 5.152, 8.028], [10.524, 4.987, 7.913], [1.695, 9.346, 9.457], [1.93, 4.685, 3.452], [10.438, 5.555, 0.816], [7.906, 1.89, 3.453], [2.299, 1.494, 10.065], [9.448, 6.098, 5.247], [5.159, 2.823, 7.573], [9.446, 7.956, 7.239], [8.8, 9.421, 5.122], [1.543, 7.228, 7.806], [7.873, 2.43, 8.978], [5.998, 9.911, 1.091], [4.366, 5.401, 1.568], [6.343, 3.18, 1.894], [0.826, 9.181, 1.728], [1.309, 5.841, 5.653], [9.638, 10.284, 8.354], [8.29, 10.524, 10.604], [0.068, 6.616, 3.154], [4.622, 3.668, 10.06], [2.869, 9.123, 6.911], [9.016, 7.979, 1.982], [6.314, 4.797, 8.852], [10.407, 3.283, 5.449], [8.331, 6.375, 9.043], [2.092, 6.811, 10.559], [5.203, 0.709, 3.195], [0.202, 3.12, 2.791], [2.626, 7.179, 2.536], [6.457, 0.281, 7.922], [5.759, 5.357, 4.184], [0.103, 0.504, 5.315], [8.033, 4.692, 0.432], [6.93, 6.548, 6.788], [8.859, 4.486, 3.152], [3.889, 3.328, 3.43], [4.561, 6.837, 9.923], [7.937, 10.223, 2.632], [5.993, 1.387, 10.761], [6.924, 7.352, 0.433], [5.022, 8.014, 2.989], [0.564, 8.722, 4.685], [2.322, 3.501, 0.966], [2.169, 1.614, 4.435], [8.244, 0.865, 6.224], [3.389, 9.383, 1.218], [4.798, 7.715, 7.523], [10.783, 2.804, 10.605], [7.379, 7.53, 3.95], [0.022, 0.171, 0.022], [7.995, 3.975, 6.516], [10.647, 1.869, 8.009], [8.481, 2.139, 0.686], [1.926, 4.193, 9.469], [3.799, 6.882, 5.041], [10.305, 0.199, 2.836], [10.182, 8.08, 10.506]], "Si": [[1.608, 2.903, 10.364], [4.862, 4.088, 8.463], [3.532, 8.573, 2.595]], "Ta": [[2.105, 2.792, 2.78], [0.622, 2.082, 6.358]]}}, "structure_relaxed_by_dft": {"cubic_cell_side_angstrom": 10.77, "positions_angstrom": {"Hf": [[0.868, 7.174, 1.349], [3.452, 5.268, 10.672], [8.723, 6.56, 0.159], [10.681, 8.585, 8.629], [9.411, 7.715, 4.15], [8.064, 9.651, 7.04], [2.015, 10.545, 0.264], [1.252, 10.504, 3.702], [6.653, 1.026, 1.934], [6.271, 6.922, 8.774], [8.809, 5.639, 7.137], [9.592, 9.869, 1.24], [0.01, 4.86, 4.194], [3.828, 5.492, 3.433], [9.504, 1.293, 9.617], [7.042, 2.326, 7.015], [3.174, 7.995, 8.886], [5.821, 7.235, 5.311], [2.057, 7.777, 5.642], [9.59, 3.687, 1.338], [6.731, 3.285, 10.512], [4.388, 1.705, 4.659], [7.027, 3.783, 3.706], [6.26, 10.329, 9.916], [6.801, 8.396, 2.126], [8.938, 0.458, 4.344], [1.633, 5.027, 7.51], [4.793, 9.893, 7.156]], "O": [[2.015, 0.942, 2.03], [6.077, 2.62, 5.138], [4.041, 0.609, 6.194], [6.229, 9.184, 5.905], [4.388, 9.713, 9.223], [2.939, 9.357, 3.894], [2.108, 3.226, 6.657], [7.047, 8.788, 8.695], [3.742, 5.171, 7.981], [10.497, 4.942, 7.878], [1.677, 9.315, 9.434], [1.926, 4.677, 3.439], [10.432, 5.539, 0.811], [7.893, 1.89, 3.46], [2.303, 1.478, 10.013], [9.439, 6.081, 5.251], [5.151, 2.808, 7.572], [9.415, 7.94, 7.22], [8.773, 9.392, 5.109], [1.528, 7.205, 7.788], [7.88, 2.44, 8.946], [5.979, 9.9, 1.098], [4.362, 5.386, 1.585], [6.346, 3.189, 1.911], [0.817, 9.178, 1.73], [1.306, 5.834, 5.628], [9.607, 10.264, 8.348], [8.26, 10.517, 10.582], [0.054, 6.592, 3.14], [4.626, 3.685, 10.038], [2.851, 9.098, 6.916], [8.981, 7.964, 1.972], [6.329, 4.789, 8.822], [10.402, 3.236, 5.429], [8.337, 6.385, 9.033], [2.084, 6.787, 10.535], [5.187, 0.71, 3.215], [0.206, 3.12, 2.775], [2.606, 7.15, 2.543], [6.438, 0.294, 7.911], [5.745, 5.338, 4.212], [0.107, 0.471, 5.29], [8.021, 4.692, 0.437], [6.92, 6.539, 6.789], [8.848, 4.487, 3.147], [3.876, 3.323, 3.444], [4.559, 6.806, 9.907], [7.914, 10.203, 2.632], [5.987, 1.403, 10.745], [6.901, 7.355, 0.412], [5.005, 7.982, 2.987], [0.542, 8.692, 4.658], [2.33, 3.487, 0.95], [2.141, 1.603, 4.423], [8.233, 0.859, 6.219], [3.369, 9.332, 1.197], [4.791, 7.715, 7.521], [10.768, 2.804, 10.568], [7.356, 7.506, 3.949], [0.019, 0.186, 0.026], [7.971, 3.964, 6.428], [10.696, 1.84, 7.979], [8.468, 2.135, 0.681], [1.947, 4.179, 9.424], [3.783, 6.878, 5.048], [10.272, 0.222, 2.814], [10.171, 8.07, 10.501]], "Si": [[1.616, 2.892, 10.321], [4.859, 4.097, 8.433], [3.518, 8.542, 2.588]], "Ta": [[2.107, 2.783, 2.763], [0.691, 2.051, 6.312]]}}, "run_times": ["melt and quench on the learned potential PET-MAD-S 1.6 (with VASP's single points, to correct its pressure), 6 runs (99 to 100 atoms): 6,489 to 6,688 s each on 4 vCPUs (AMD EPYC).", "r²SCAN+rVV10 relaxation in VASP, 6 runs (99 to 100 atoms): 471 to 2,889 s each on 16 vCPUs (AMD EPYC).", "r²SCAN response to a field in VASP, 4 runs (99 to 100 atoms): 1,111 to 1,826 s each on 16 vCPUs (AMD EPYC, Intel Xeon).", "r²SCAN+rVV10 force constants in VASP, 4 runs (99 to 100 atoms): 409 to 1,007 s each on 16 vCPUs (AMD EPYC).", "r²SCAN+rVV10 elastic constants in VASP, 6 runs (99 to 100 atoms): 757 to 1,547 s each on 16 vCPUs (AMD EPYC, Intel Xeon).", "HSE06 levels in VASP, 4 runs (99 to 100 atoms): 215 to 347 s each on 16 vCPUs (AMD EPYC).", "r²SCAN optical spectrum in VASP, 4 runs (99 to 100 atoms): 561 to 841 s each on 16 vCPUs (AMD EPYC)."]}